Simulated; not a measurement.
{"formula": "Y2Cu2Au", "space_group": "P4/mbm", "property": "relaxed structure and formation energy", "method": {"name": "r²SCAN", "program": "our DFT code", "known_error": "On alloys and other crystals with few anions or none in our tests, it missed measured formation enthalpies by 0.05 eV per atom and volumes by 1.5% on average. Its competing phases and elements may have used any of our builds. Put on one zero, their energies agreed within 0.13 meV per atom in nine of ten, but about one magnetic run in fifty ended in another state."}, "notes": ["A learned potential took the relaxation's first steps, and DFT finished it. No distortion of lower symmetry was looked for, except any that an order of spins or orbitals brings, so the crystal may be unstable against one.", "The values with spin–orbit coupling rest on a further run, with no atom moved. All the others leave it out. In our tests on six compounds, our DFT code and VASP differed by 0.01 eV per atom on average in the coupling's effect on the formation energy.", "The hull is built from a list of measured and predicted phases of these elements, in the same method. Most of those were relaxed by a learned potential and then loosely by DFT, which in a few left the potential's cell as it was.", "In our tests the cohesive energies of 22 transition metals missed by 0.4 eV per atom on average, and a compound carries its elements' errors in proportion.", "The states at the Fermi level are averaged over about 0.1 eV.", "The formation energy is relative to hcp Y (ferromagnetic in r²SCAN, unlike the real metal; the moments lower that metal by about 40 meV per Y atom), fcc Cu and fcc Au.", "Our list of phases has no other structure of this formula, so none was compared."], "structure": {"cell": {"a": 7.291, "c": 3.729}, "sites": [["Y", "4g", 0.1822, 0.6822, 0], ["Cu", "4h", 0.3831, 0.8831, 0.5], ["Au", "2b", 0, 0, 0.5]], "relaxed_in": "r²SCAN", "before_relaxation": {"source": "a calculated one from the Alexandria database", "space_group": "P4/mbm", "cell": {"a": 7.344, "c": 3.768}, "sites": [["Y", "4g", 0.1804, 0.6804, 0], ["Cu", "4h", 0.3819, 0.8819, 0.5], ["Au", "2b", 0, 0, 0.5]]}}, "values": {"formation_energy_eV_per_atom": -0.445, "energy_above_hull_meV_per_atom": 85, "cohesive_energy_eV_per_atom": 4.34, "band_gap_eV": 0.0, "states_at_fermi_level_per_eV_per_atom": 0.78, "unenhanced_sommerfeld_coefficient_mJ_per_K2_per_mol_of_atoms": 1.84, "density_g_per_cm3": 8.41, "volume_Å3_per_atom": 19.83, "magnetic_order": "none", "formation_energy_with_spin_orbit_eV_per_atom": -0.456, "band_gap_with_spin_orbit_eV": 0.0, "states_at_fermi_level_with_spin_orbit_per_eV_per_atom": 0.74, "dimensions_of_bonding": 3, "is_polar": false, "nearest_neighbours_Å": {"Cu–Cu": 2.41, "Y–Cu": 2.79, "Cu–Au": 2.92}, "neighbours": {"Y": "6 Cu (2 at 2.79 and 4 at 2.91 Å) and 4 Au at 3.26 Å", "Cu": "1 Cu at 2.41 Å, 6 Y (2 at 2.79 and 4 at 2.91 Å) and 2 Au at 2.92 Å", "Au": "4 Cu at 2.92 Å and 8 Y at 3.26 Å"}, "shortest_distances_of_other_pairs_Å": {"Y–Y": 3.73, "Au–Au": 3.73}, "lowest_mixture_of_other_formulas": [{"formula": "YCu2", "space_group": "Imma", "share_of_atoms": 0.6, "formation_energy_eV_per_atom": -0.244, "structure_is_from": "the Materials Project"}, {"formula": "YAu", "space_group": "Cmcm", "share_of_atoms": 0.4, "formation_energy_eV_per_atom": -0.957, "structure_is_from": "the Materials Project"}], "energy_above_that_mixture_meV_per_atom": 85}, "notes_on_the_results": {"notes": ["No lower state came from starting with parallel or opposed spins."]}, "run_times": {"relaxation_and_ground_state": ["The learned potential PET-MAD, first guess at the structure, which DFT may not use (10 atoms): 9 s on 4 vCPUs (Intel Xeon).", "Our DFT code, r²SCAN single point, 9 runs (10 atoms): from 7 s (160 k-points, light settings) to 32 s (160 k-points, spin-polarised, light settings) on 4 vCPUs (AMD EPYC), summing to 2.3 min.", "Our DFT code, r²SCAN single point, 3 runs (20 atoms, 96 k-points, spin-polarised, light settings): 10 to 16 s each on 16 vCPUs (AMD EPYC), summing to 41 s.", "Our DFT code, r²SCAN relaxation (10 atoms, 180 k-points, 5 steps): 16 s on 4 vCPUs (AMD EPYC).", "Our DFT code, r²SCAN relaxation (10 atoms, 448 k-points, 4 steps): 12 s on 16 vCPUs (AMD EPYC).", "Our DFT code, r²SCAN single point with band energies (10 atoms, 216 k-points, bands at 138 k-points): 10 s on 16 vCPUs (AMD EPYC).", "Our DFT code, r²SCAN single point with density of states (10 atoms, 108 k-points, 864-point k-mesh for the density of states): 17 s on 4 vCPUs (AMD EPYC).", "Our DFT code, r²SCAN+SOC single point with density of states (10 atoms, 108 k-points, 864-point k-mesh for the density of states): 19 s on 16 vCPUs (AMD EPYC).", "Together these used 34 vCPU-minutes."]}}